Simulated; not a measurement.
{"formula": "Rb3Co2Cl8", "space_group": "R-3m", "property": "band gap", "method": {"name": "HSE06, without phonons or spin–orbit coupling", "program": "dft", "known_error": "In our tests on 44 magnetic insulators of 3d metals, HSE06 missed the measured gap, mostly an edge of absorption, by 0.7 eV on average, and was usually too wide."}, "notes": ["Whether the gap is direct is judged in the zone of the magnetic cell, which is twice as large as the crystal's primitive cell and folds its bands.", "HSE06 can hold up moments and open a false gap in a compound that is really a metal, as many with one d electron or a mixed valence are.", "The remaining notes are on the crystal's structure and ground state.", "r²SCAN+U+rVV10 can choose the wrong magnetic order, or give one to a crystal that really has none."], "caution": "The crystal's structure or ground state is in some doubt; see the notes after the results.", "structure": {"cell": {"a": 7.008, "c": 26.606}, "sites": [["Rb", "3a", 0, 0, 0], ["Rb", "6c", 0, 0, 0.2062], ["Co", "6c", 0, 0, 0.4082], ["Cl", "6c", 0, 0, 0.3249], ["Cl", "18h", 0.1627, 0.8373, 0.1043]], "relaxed_in": "r²SCAN+U+rVV10 (U = 2.3 eV on Co)", "starting_structure": "a calculated one from the Alexandria database"}, "values": {"band_gap_eV": 0.1, "gap_type": "indirect", "least_direct_gap_eV": 0.15, "sizes_of_the_largest_moments_within_atomic_spheres_μB": {"Co": 2.77, "Cl": 0.11}}, "ground_state": {"method": "r²SCAN+U+rVV10", "program": "dft", "energy_above_hull_meV_per_atom": 46, "band_gap_eV": 0.0, "magnetic_order": "antiferromagnetic", "kind_of_order_is_decided_in_this_method": false}, "notes_on_the_results": {"notes": ["The remaining notes are on the crystal's structure and ground state.", "The magnetic order is undecided, since the lowest states are too close to rank with confidence.", "In its magnetic order, a distortion strains the crystal by up to 0.7% and shifts atoms by up to 0.04 Å, which is averaged out in the structure that is given.", "The crystal comes out as a metal with its U, which suits insulators: a U favours moments, and an order of charges or orbitals that would open a gap can be missed."]}, "run_times": {"this_property": ["HSE06 single point with band energies, 3 runs (26 atoms, 12 k-points, spin-polarised): from 62 s to 1.9 min (both of those: bands at 6 k-points) on 32 vCPUs (Intel Xeon), summing to 4.2 min.", "PBEsol+U single point, 2 runs (26 atoms, 8 k-points, spin-polarised): 26 to 36 s each on 4 vCPUs (Intel Xeon).", "PBEsol+U search for the lowest filling of the orbitals (26 atoms, 8 k-points, spin-polarised, light settings): 23 min on 4 vCPUs (Intel Xeon).", "Together these used 3.9 vCPU-hours."]}}